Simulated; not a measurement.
{"formula": "SrSb2F12", "space_group": "P-1", "property": "point defect", "of": {"defect": "Cr on Sb's site"}, "method": {"name": "DD-RSH-CAM supercell at one k-point, with the atoms held where r²SCAN+rVV10 left them after a search in PBEsol, and corrected for its size", "program": "VASP 6.6.1, with our DFT code for the band gap and the permittivities, and pydefect 0.10.1 for the correction", "known_error": "Only four levels of V to Ni in semiconductors were checked, which were 0.5 eV from measured ones on average and up to 1.2."}, "notes": ["Charges from +1 to −3 were calculated, in a supercell of 60 atoms whose images lie 9.6 Å apart. There, at one mean-value k-point, away from Γ, VASP relaxed 34 defect structures with PBEsol, and then, with r²SCAN+rVV10, the best at each charge that the defect held. A relaxation stops, often at its first step in the second functional, once it is predicted to gain under 4 meV more in the first or 8 meV in the second, and that gain is counted. One that runs out of steps may have up to 50 meV left. The size correction (after Kumagai and Oba) uses a static permittivity of 5.1 to 7.5 by axis.", "Only the nearest neighbours are listed, so longer bonds may be left out.", "The remaining notes are on the crystal's structure and ground state.", "The gap of a halide in r²SCAN+rVV10 is typically 25 to 35% too narrow, by our tests."], "caution": "Some of these results are doubtful; see the notes after them.", "values": {"host_band_gap_eV": 11.55, "stable_charges": [1, 0, -1, -2, -3], "transition_levels": [{"charges": "+1/0", "above_valence_band_eV": 1.33, "below_conduction_band_eV": 10.22}, {"charges": "0/-1", "above_valence_band_eV": 4.6, "below_conduction_band_eV": 6.94}, {"charges": "-1/-2", "above_valence_band_eV": 7.9, "below_conduction_band_eV": 3.65}, {"charges": "-2/-3", "above_valence_band_eV": 11.49, "below_conduction_band_eV": 0.05}]}, "structure": {"cell": {"a": 4.785, "b": 4.815, "c": 8.762, "alpha": 100.92, "beta": 91.37, "gamma": 97.77}, "sites": [["Sr", "1a", 0, 0, 0], ["Sb", "2i", 0.4113, 0.3062, 0.7246], ["F", "2i", 0.1704, 0.9541, 0.717], ["F", "2i", 0.1295, 0.4531, 0.8615], ["F", "2i", 0.2404, 0.4049, 0.555], ["F", "2i", 0.3559, 0.3358, 0.2115], ["F", "2i", 0.3041, 0.8594, 0.3832], ["F", "2i", 0.4425, 0.7946, 0.0872]], "relaxed_in": "r²SCAN+rVV10", "starting_structure": "a guess, made by putting other elements into another crystal's structure, and relaxing or resizing it with learned potentials"}, "ground_state": {"method": "r²SCAN+rVV10", "program": "our DFT code", "energy_above_hull_meV_per_atom": 0, "magnetic_order": "none"}, "notes_on_the_results": {"notes": ["VASP then ran DD-RSH-CAM on five of the defect's structures and on the perfect cell, with the atoms held. Those are the states that were stable in r²SCAN or might become so, with any other spin that lay lowest in PBEsol but that neither of the two could hold, and the hybrid hasn't tested any other charge. The valence-band top is the perfect cell's highest level, moved by r²SCAN's step from its k-point to the true top, and the gap of 11.5 eV is DD-RSH-CAM's by our DFT code. These values leave out spin–orbit coupling, which hardly changes the ground state's gap. DD-RSH-CAM's share of exact exchange falls from 100% at short range to 45% at long range, which is the inverse of the crystal's electronic permittivity, and is half way between at 0.3 Å.", "As the Fermi level rises through the gap, the defect's charge goes from +1 to 0, then −1, then −2, then −3. (+1/0) lies 1.33 eV above the valence-band top and 10.22 eV below the conduction-band bottom. (0/−1) lies 4.60 eV above the valence-band top and 6.94 eV below the conduction-band bottom. (−1/−2) lies 7.90 eV above the valence-band top and 3.65 eV below the conduction-band bottom. (−2/−3) lies 11.49 eV above the valence-band top and 0.05 eV below the conduction-band bottom.", "Counting from the valence-band top, the study from r²SCAN+rVV10's energies, in HSE06's gap of 7.2 eV, has (+1/0) at 2.07 eV; (0/−1) at 4.05 eV; (−1/−2) at 6.62 eV. That puts (+1/0) 5.17 eV, (0/−1) 3.19 eV and (−1/−2) 0.63 eV below HSE06's conduction-band bottom.", "At a charge of +1, it has 6 F at 1.69 to 1.78 Å, where Sb had 6 F at 1.85 to 1.95 Å. At a charge of 0, with one unpaired electron and 90% of the atoms' spin on one Cr, it has 6 F at 1.68 to 1.84 Å, where Sb had 6 F at 1.85 to 1.95 Å. At a charge of −1, with two unpaired electrons and 94% of the atoms' spin on one Cr, it has 6 F at 1.72 to 1.92 Å, where Sb had 6 F at 1.85 to 1.95 Å. At a charge of −2, with three unpaired electrons and 98% of the atoms' spin on one Cr, it has 6 F at 1.82 to 2.03 Å, where Sb had 6 F at 1.85 to 1.95 Å. At a charge of −3, with four unpaired electrons and 73% of the atoms' spin on one Cr, it has 6 F at 1.82 to 2.03 Å, where Sb had 6 F at 1.85 to 1.95 Å.", "At a charge of +1, DD-RSH-CAM leaves a force of 1.9 eV/Å, net of any in the perfect cell, on an atom, so that state might gain up to some tenths of an eV by relaxing.", "At a charge of −1 and −3 at least one starting structure didn't settle, or rearranged the whole cell, and is left out. Where Cr has a partly filled d or f shell, its levels are less sure, since its structures and spins come from semilocal functionals, and a hybrid too can misplace such a shell. That near the conduction-band bottom, and at so high a charge, (−2/−3) may not lie in the gap at all, given the error of the correction for the cell's size.", "In the study in r²SCAN, the last electron at a charge of −2 and −3 is bound hardly more deeply, if at all, than one that traps itself in the perfect crystal, which gains 1.32 eV with its self-interaction avoided. So it may belong or pass to the host, and those charges may not be stable. In our tests on seven alkali halides, DD-RSH-CAM's gap was within 0.45 eV of the measured one in five, and 0.8 and 1.3 eV too wide in the two fluorides. So this gap may be too wide, and levels may lie nearer one edge or both than is given.", "The remaining notes are on the crystal's structure and ground state.", "The crystal's relaxation moved far from the starting structure."]}, "run_times": {"this_property": ["Our DFT code, r²SCAN DFPT permittivity and Born charges with their ground state (15 atoms, 48 k-points, further k-points of its own for the field's response): 15 s on 16 vCPUs (AMD EPYC).", "Our DFT code, RPA@r²SCAN dielectric matrix at one q-point with its ground state (15 atoms, 4 k-points, 818 empty bands, 150 eV screening cutoff): 12 s on 16 vCPUs (AMD EPYC).", "Our DFT code, DD-RSH-CAM single point (15 atoms, 32 k-points): 45 s on 16 vCPUs (AMD EPYC).", "Our DFT code, DD-RSH-CAM's screened stand-in single point with band energies (15 atoms, 32 k-points, bands at 3 k-points): 62 s on 16 vCPUs (AMD EPYC).", "Our DFT code, r²SCAN single point (15 atoms, 48 k-points): 12 s on 4 vCPUs (AMD EPYC).", "Our DFT code, r²SCAN single point (15 atoms, 216 k-points): 10 s on 16 vCPUs (AMD EPYC).", "Our DFT code, r²SCAN single point with band energies (15 atoms, 48 k-points, bands at 175 k-points): 14 s on 16 vCPUs (AMD EPYC).", "Our DFT code, r²SCAN single point with band energies (15 atoms, 48 k-points, bands at 15 k-points): 13 s on 4 vCPUs (AMD EPYC).", "Our DFT code, HSE06 single point with band energies (15 atoms, 32 k-points, bands at 3 k-points): 63 s on 16 vCPUs (AMD EPYC).", "Our DFT code, r²SCAN single point with band energies (15 atoms, 96 k-points, bands at 4 k-points): 14 s on 4 vCPUs (AMD EPYC).", "Our DFT code, r²SCAN DFPT Γ-point phonons, permittivity and Born charges with their ground state (15 atoms, 48 k-points, further k-points of its own for the field's response): 33 s on 16 vCPUs (Intel Xeon).", "pydefect, finite-size charge corrections, 28 runs: 2 to 3 s each on 4 vCPUs, summing to 58 s.", "Its runs, timed or not, include those on the perfect crystal, and the semilocal search for the defect's structures."]}}